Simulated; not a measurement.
{"formula": "MnCoGa2", "space_group": "I4/mmm", "property": "Bader charges", "method": {"name": "r²SCAN, with Bader's analysis of the density", "program": "our DFT code", "known_error": "In our tests on over 100 crystals, our DFT code's and VASP's mean charges of an element differed by 0.01 e in the median, and by about 0.3 e at most, in perchlorates, where our DFT code's match a calculation with all the electrons."}, "notes": ["A Bader charge is not an oxidation state: in a salt it's usually smaller, and in an alloy it also counts how the atoms share the space.", "Our own script averages the atoms' charges, and gives any maximum of the density on a bond between two like atoms of a non-metal or metalloid to those atoms.", "Electrons between the atoms, as in an electride, count as an atom's unless the density has a maximum there.", "The remaining notes are on the crystal's structure and ground state.", "r²SCAN puts the magnetic metals Cr, Fe and Co too low in energy beside many of their compounds, so one that has been made can seem unstable, most of all where that element is among its competing phases.", "r²SCAN can give a metal moments that are too large, or that the real one lacks, and can choose the wrong order."], "caution": "The crystal's structure or ground state is in some doubt; see the notes after the results.", "values": {"mean_charges_e": {"Mn": 0.48, "Co": -0.26, "Ga": -0.11}, "mean_basin_volumes_Å3": {"Mn": 11.5, "Co": 12.9, "Ga": 13.9}}, "structure": {"cell": {"a": 3.803, "c": 7.235}, "sites": [["Mn", "2a", 0, 0, 0], ["Co", "2b", 0, 0, 0.5], ["Ga", "4d", 0, 0.5, 0.25]], "relaxed_in": "r²SCAN", "starting_structure": "a calculated one from the Open Quantum Materials Database"}, "ground_state": {"method": "r²SCAN", "program": "our DFT code", "energy_above_hull_meV_per_atom": 73, "magnetic_order": "antiferromagnetic"}, "notes_on_the_results": {"notes": ["The remaining notes are on the crystal's structure and ground state.", "The crystal's relaxation began in space group Fm-3m with 4 atoms in the primitive cell, and didn't keep that symmetry.", "Another structure of this formula, one from Alexandria in space group P4/mmm, lies 24 meV per atom below the crystal.", "Against the structure on which the magnetic orders were first compared, the lowest one's relaxation strains the crystal by up to 20.2%."]}, "run_times": {"this_property": ["Our DFT code, r²SCAN single point with Bader charges (16 atoms, 486 k-points, spin-polarised): 28 s on 16 vCPUs (AMD EPYC)."]}}